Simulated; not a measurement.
{"property": "XPS core-level shifts at a defect", "host": "hexagonal La₂O₃", "formula": "La2O3", "space_group": "P-3m1", "defect": "Hf on a site of La next to Zr on a site of La", "symbol": "Hf_La–Zr_La(0)", "charge": 0, "series": ["Core-level shifts of Hf in hexagonal La₂O₃", "Core-level shifts of Zr in hexagonal La₂O₃", "Core-level shifts of the host's atoms around a guest on a site of La next to Zr on a site of La in hexagonal La₂O₃"], "method": "Every value is calculated by DFT, and not measured, in the plane-wave PAW program VASP 6.6.1. The cell has 120 sites, on a lattice from r²SCAN in our DFT code, with one mean-value k-point, a cutoff of 410 eV and the PAW files Hf_sv_GW, La, O and Zr_sv. The start is the lowest state of this charge in an earlier search of many sites, shapes and spins, in r²SCAN and HSE06. Its relaxation is in the meta-GGA r²SCAN, as a closed shell. That state's bonds, charges and core levels are used to choose at most three atoms, within 5.5 Å of the defect. On that structure, r²SCAN, the screened hybrid HSE06 and the GGA PBEsol give each one's binding energy as the difference of two total energies (ΔSCF), without and with a whole core hole. Its electron leaves the cell, the valence electrons relax, and the atoms and the other core electrons are held. The hole has no spin, and there is no spin–orbit coupling. Such an energy holds a constant of the PAW file, so only its shift is given, from a reference in the same supercell. Our own code aligns each cell with the perfect one by its far atoms' core levels, and takes out the potential of a charged defect's images, as Kumagai and Oba's point charges (Phys. Rev. B 89, 195205) in the crystal's calculated static permittivity. Bader charges are from critic2, with the smooth valence density summed in the whole density's basins, so they can differ from all-electron ones. The warm-ups start from neutral atoms' density, which in a charged cell draws a harmless warning from VASP's mixer (BRMIX).", "definitions": "A positive shift is to a higher binding energy. It's that between two peaks of one sample, with one Fermi level, in the limit of few defects. A defect that moves the Fermi level also moves all the peaks together, which isn't counted. A charged defect's own potential is counted, with no screening by free carriers or by a nearby defect of the other sign. The initial-state part is from the Kohn–Sham core level in the ground state, and the screening part is the rest, which is negative where the electrons screen the hole better than at the reference. The final state is the one that an SCF with a closed shell reached, and there are no satellites, widths or intensities. Few atoms lie beside a dilute defect, so a shift doesn't show that its peak could be seen. A small v is a vacancy.", "lab_check": "This method missed its lab check, whose mark was a mean miss of 25%. On 36 shifts of a host's atom with one or two known bonds changed, r²SCAN's mean miss was 0.63 eV, or 56% of the measured shifts' mean size (59% in HSE06 and 52% in PBEsol). Of the 34 that were measured at 0.3 eV or more, it gave 33 the right sign and 1 almost no shift, but it gave the smaller shift of Si–H in silicon the wrong sign. All are lines of O, C, Si, Ge or As, so no metal's line was checked, and none was measured at a lone defect in a bulk crystal. They are of the same bond at a surface, at an interface or in a film, where its strain, screening and charge differ. Our shift was too large in 13 of the 14 where our defect was charged (mostly O–H), and too small in 15 of the 22 where it was neutral. On 6 shifts between two forms of a guest, mostly in heavily doped or implanted samples, r²SCAN's mean miss was 2.55 eV (89%), with every sign right. Most of that miss is from two shifts in SiO₂ between forms of opposite charge, which it made about 2.5 times too large.", "known_error": "In our tests in r²SCAN, a cell about twice as large moved 35 shifts at 16 charged defects by a mean 0.02 eV (1.5% of their mean size) and at most 0.08, and 12 shifts at 6 neutral ones by a mean 0.04 eV (6%) and at most 0.15, at a deep defect in silicon. A cutoff of 600 eV with harder PAW files for the light elements moved 20 shifts by a mean 0.01 eV (0.7%). Like atoms' core levels in the perfect cells differ by up to 0.04 eV, and mostly by under 0.01, so a shift of under 0.1 eV means little. Searching 61 defects again, with three times the random moves, found a lower state at 7 of their 183 stable charges (4%).", "notes": ["In our tests on a few gas molecules, this PAW file for Hf, with its frozen core, made Hf 4f shifts from the HfO₂ molecule's line about 0.3 eV (19%) larger than all-electron ΔSCF's in PySCF."], "lines": [{"line": "Hf 4f", "atom": "Hf2", "which": "the defect's own Hf", "neighbours_in_r²SCAN": "6 O at 2.08 to 2.17 Å", "Bader_charge_in_r²SCAN_e": 2.58, "against": "the line of Hf_La(+1) in the same crystal", "shift_eV": {"r²SCAN": -0.46, "HSE06": -0.45, "PBEsol": -0.43}, "agreement_between_methods": "The three methods agree on the sign. They span 0.03 eV, or 7% of their mean size.", "parts_in_r²SCAN_eV": {"initial_state": -0.2, "screening": -0.26}, "alignment_and_images_included_in_r²SCAN_eV": -0.14, "reference_sites_in_r²SCAN": [{"neighbours": "6 O at 2.11 to 2.17 Å", "Bader_charge_e": 2.59}]}, {"line": "Zr 3d", "atom": "Zr3", "which": "the defect's own Zr", "neighbours_in_r²SCAN": "5 O at 2.08 to 2.18 Å", "Bader_charge_in_r²SCAN_e": 2.08, "against": "the line of Zr_La(+1) in the same crystal", "shift_eV": {"r²SCAN": -1.64, "HSE06": -1.91, "PBEsol": -1.39}, "agreement_between_methods": "The three methods agree on the sign. They span 0.52 eV, or 32% of their mean size.", "parts_in_r²SCAN_eV": {"initial_state": -0.91, "screening": -0.73}, "alignment_and_images_included_in_r²SCAN_eV": -0.15, "reference_sites_in_r²SCAN": [{"neighbours": "6 O at 2.06 to 2.24 Å", "Bader_charge_e": 2.58}]}, {"line": "O 1s", "atom": "O6", "which": "the O whose bonds the defect changes most, or one of several such, which is on or near a site of its own, 2.1 Å from the nearest part of the defect", "neighbours_in_r²SCAN": "1 Hf at 2.08 Å, 1 Zr at 2.18 Å and 2 La at 2.48 to 2.49 Å", "Bader_charge_in_r²SCAN_e": -1.38, "against": "the line of O on the same kind of site in the perfect crystal", "shift_eV": {"r²SCAN": 0.3, "HSE06": 0.29, "PBEsol": 0.32}, "shift_from_the_mean_line_of_all_its_sites_eV": {"r²SCAN": 0.43, "HSE06": 0.42, "PBEsol": 0.44}, "agreement_between_methods": "The three methods agree on the sign. They span 0.03 eV, or 10% of their mean size.", "parts_in_r²SCAN_eV": {"initial_state": 0.28, "screening": 0.02}, "alignment_and_images_included_in_r²SCAN_eV": -0.1, "reference_sites_in_r²SCAN": [{"share": 0.33, "neighbours": "6 La at 2.73 Å", "Bader_charge_e": -1.44, "shift_from_the_mean_eV": -0.26}, {"is_this_atom's": true, "share": 0.67, "neighbours": "4 La at 2.37 to 2.45 Å", "Bader_charge_e": -1.36, "shift_from_the_mean_eV": 0.13}]}], "structure_in_r²SCAN": {"shape": "One O lies between the sites, with 1 Zr at 2.13 Å, 3 La at 2.39 to 2.74 Å and 4 O at 2.81 to 3.03 Å. One Hf lies on a 7-fold site of La, with 6 O at 2.08 to 2.17 Å. One Zr lies 0.36 Å from a 7-fold site of La, with 5 O at 2.08 to 2.18 Å. A 4-fold site of O is empty, 1.02 Å from the O, 2.66 Å from the Hf and 2.60 Å from the Zr. The empty site of O is of kind 2 of 2, which has 4 La at 2.37 to 2.45 Å in the perfect crystal.", "largest_force_eV_per_Å": 0.02, "nearest_and_most_shifted_atoms": {"columns": "atom, x, y and z (Å from the defect's middle), Bader charge (e), and initial-state shift (eV; Hf 4f, La 3d, O 1s and Zr 3d) from its own site in the perfect crystal, or for one of the defect's own atoms from its reference", "rows": ["O1 -0.240 -0.134 -1.230 -1.37 -0.14", "Hf2 -0.675 -0.371 2.332 +2.58 -0.20", "Zr3 1.571 0.886 -0.775 +2.08 -0.91", "O4 3.063 -0.503 -0.370 -1.37 +0.28", "O5 1.110 2.877 -0.392 -1.37 +0.31", "O6 0.887 0.497 1.260 -1.38 +0.28", "O7 -2.253 0.572 1.313 -1.37 +0.21", "O8 -0.647 -2.230 1.323 -1.38 +0.18", "O9 2.955 1.674 -2.178 -1.42 +0.40", "O10 -0.635 1.431 3.488 -1.41 +0.29", "O11 0.898 -1.263 3.518 -1.42 +0.33", "O12 -2.270 -1.273 3.491 -1.42 +0.34", "La13 -0.548 -2.504 -1.080 +2.10 +0.14", "La14 -2.465 0.778 -1.069 +2.10 +0.11", "La15 -0.662 -0.265 -3.937 +2.10 +0.04", "O16 -0.896 2.237 -2.675 -1.40 -0.31", "O17 1.552 -1.903 -2.622 -1.40 -0.32", "La18 1.298 -3.797 -4.051 +2.08 -0.35", "La19 -2.665 3.096 -4.058 +2.08 -0.36"]}, "references": {"Hf_La(+1)": "One O lies between the sites, with 4 La at 2.30 to 2.57 Å and 3 O at 2.85 to 2.87 Å. One Hf lies on a 7-fold site of La, with 6 O at 2.11 to 2.17 Å. A 4-fold site of O is empty, 1.06 Å from the O and 2.64 Å from the Hf. Those two atoms are 3.70 Å apart. The empty site of O is of kind 2 of 2, which has 4 La at 2.37 to 2.45 Å in the perfect crystal.", "Zr_La(+1)": "One Zr lies on a 7-fold site of La, with 6 O at 2.06 to 2.24 Å."}, "primitive_cell_Å": ["3.9352 0.0000 0.0000", "-1.9676 3.4080 0.0000", "0.0000 0.0000 6.1270"], "supercell_matrix": [[2, 4, 0], [2, -2, 0], [-1, -2, -2]], "nearest_image_Å": 13.6}, "run_times": ["r²SCAN relaxation in VASP, with core levels and a triplet's single point, 3 runs (120 atoms): 3,326 to 4,998 s each on 16 vCPUs (AMD EPYC).", "r²SCAN relaxation of the perfect cell in VASP, with core levels (120 atoms): 1,021 s on 16 vCPUs (AMD EPYC).", "r²SCAN single point in VASP, and its Bader charges in critic2, 4 runs (120 atoms): 424 to 2,693 s each on 16 vCPUs (AMD EPYC).", "r²SCAN single points without a core hole and with each, in VASP, from a semilocal warm-up, 4 runs (120 atoms): 1,799 to 4,673 s each on 16 vCPUs (AMD EPYC, Intel Xeon).", "HSE06 single point without a core hole, in VASP, from a semilocal warm-up, 4 runs (120 atoms): 1,283 to 1,836 s each on 16 vCPUs (AMD EPYC, Intel Xeon).", "HSE06 single point with a core hole, in VASP, from a semilocal warm-up, 7 runs (120 atoms): 1,027 to 2,218 s each on 16 vCPUs (AMD EPYC, Intel Xeon).", "PBEsol single points without a core hole and with each, in VASP, from a semilocal warm-up, 4 runs (120 atoms): 351 to 1,007 s each on 16 vCPUs (AMD EPYC).", "PBEsol single point without a core hole, in VASP, from a semilocal warm-up (120 atoms): 292 s on 16 vCPUs (AMD EPYC)."]}